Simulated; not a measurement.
{"formula": "Li2GaMoF8", "space_group": "Cmmm", "property": "effective masses", "method": {"name": "r²SCAN+U without spin–orbit coupling or phonons, as the bare bands' conductivity masses, averaged over each edge's carriers at 300 K", "program": "The DFT code and BoltzTraP2 26.3.1"}, "notes": ["A carrier's mass is the harmonic mean over directions.", "The distance to the next band is the least at one k-point, among the states within 0.1 eV of the edge.", "A density-of-states mass is that of one band with both spins which would hold as many carriers.", "The moments are held in their order, which a real crystal may have lost at 300 K. Another order, even of nearly the same energy, can halve or double a heavy mass.", "Values are capped at 50 mₑ. A heavier mass is only rough, and the interpolation's noise can make it far too light.", "These masses can depend strongly on the U, and with the same U two codes differed by a quarter in one of our tests. Real carriers in such a crystal may hop as small polarons, which are left out.", "The remaining notes are on the crystal's structure and ground state.", "The gap in r²SCAN+U may be too narrow, but a U on Mo or W can also open a gap in a crystal that is really a metal.", "r²SCAN+U can choose the wrong magnetic order, or give one to a crystal that really has none."], "caution": "Some of these results are doubtful; see the notes after them.", "structure": {"cell": {"a": 6.491, "b": 6.614, "c": 6.249}, "sites": [["Li", "4k", 0, 0, 0.2456], ["Ga", "2b", 0.5, 0, 0], ["Mo", "2c", 0.5, 0, 0.5], ["F", "4g", 0.2158, 0, 0], ["F", "4h", 0.1892, 0, 0.5], ["F", "8n", 0, 0.3077, 0.2338]], "relaxed_in": "r²SCAN+U (U = 2.7 eV on Mo)", "starting_structure": "a calculated one from the Alexandria database"}, "values": {"electron_mass_mₑ": 1.1, "electron_masses_by_direction_mₑ": {"along c": 0.83, "along b": 1.3, "along a": 1.5}, "electron_density_of_states_mass_mₑ": 0.69, "effective_density_of_conduction_states_at_300_K_per_cm3": 1.5e+19, "conduction_bottom_at": "Γ", "distance_to_the_next_conduction_band_of_its_spin_eV": 0.93, "distance_to_the_conduction_bottom_of_the_other_spin_eV": 0.34, "hole_mass_mₑ": 5.5, "hole_masses_by_direction_mₑ": {"along a": 2.7, "along b": 5.9, "along c": "over 50"}, "hole_density_of_states_mass_mₑ": 4.7, "effective_density_of_valence_states_at_300_K_per_cm3": 2.6e+20, "valence_top_at": "Γ", "distance_to_the_next_valence_band_of_its_spin_eV": 0.05, "distance_to_the_valence_top_of_the_other_spin_eV": 2.82}, "ground_state": {"method": "r²SCAN+U", "program": "dft", "energy_above_hull_meV_per_atom": 23, "magnetic_order": "ferromagnetic", "kind_of_order_is_decided_in_this_method": false}, "notes_on_the_results": {"notes": ["Holes, whose edge lies at Γ: 2.67 mₑ along a, 5.92 along b and 350 along c, with a harmonic mean of 5.50. Their density-of-states mass, that of one band with both spins which would hold as many carriers as all their valleys do, is 4.74 mₑ. At the edge's own wavevector, the next band of its spin lies 0.11 eV lower. Among the states within 0.1 eV of the edge, that vertical distance falls to about 0.05 eV. The other spin's edge lies about 2.82 eV lower.", "The remaining notes are on the crystal's structure and ground state.", "The magnetic order is undecided, since the lowest states are too close to rank with confidence.", "The gap depends on the order: in r²SCAN+U and on the same k-points, another state, with opposed spins and no net moment, has a gap that is 0.13 eV wider."], "on_the_method": {"known_error": "We have no test on magnets or on bands as narrow as its holes', whose masses depend strongly on the functional and the U, and whose real carriers often hop as small polarons."}}, "run_times": {"this_property": ["r²SCAN+U single point with band energies, 5 runs (12 atoms, 256 k-points, spin-polarised): from 15 s (bands at 80 k-points) to 24 s (bands at 320 k-points) on 16 vCPUs (Intel Xeon), summing to 93 s.", "BoltzTraP2, band interpolation and Boltzmann transport (12 atoms, 4 bands, 313 irreducible k-points): 6 s on 4 vCPUs (Intel Xeon).", "Together these used 25 vCPU-minutes."]}}